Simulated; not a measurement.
{"film": "amorphous In₂O₃", "guest": "Fe", "charge": "+3", "method": "Plane-wave PAW DFT in our DFT code, at Γ, in fixed periodic cells with one added atom of the guest. Many starts were proposed by a learned potential, and r²SCAN found every structure here, with a cutoff of 330 eV, coarse grids and a held total spin. Energies are single points at those structures, with a free spin and the program's search for lower electronic states, in r²SCAN, r²SCAN+rVV10 and PBEsol at 570 eV, and in HSE06 and DD-PBE0 at 510 eV. (The cutoffs are smooth, and the program's warnings quote their upper ends, 10% higher.) Another method may prefer another site, spin or path than r²SCAN's. DD-PBE0 is PBE0 with 1/ε∞ of exact exchange, here 0.23. A full shell with a wide gap was tested for a magnetic state only in r²SCAN. There is no spin–orbit coupling, and no thermal or zero-point term. A cell's highest filled and lowest empty Kohn–Sham levels are given where they lie at the guest, shifted for its images, which can put them outside the gap.", "cells": "The film is modelled by 6 periodic cells, with no surface, which were chosen from 8 for a low energy and a wide gap. First the learned potential PET-MAD-S 1.6 quenched them from the melt at a median rate of about 60 K/ps, with springs to keep hot anions from pairing. r²SCAN, in an earlier build of our DFT code, then aged each by keeping whichever of over 100 local disturbances lowered it, and r²SCAN+rVV10 relaxed it to zero stress. This record uses 2 of them.", "check_against_measurements": "This film and charge haven't been checked. In the method's main check, which it missed, singly charged ions' barriers in SiO₂ and As₂Se₃ were about a quarter too low. Six looser comparisons were from 56% too low to 31% too high, and four disputed or doubtful measurements were missed by factors of 2 to 9.", "known_errors": "Cells' barriers scatter by a median 21% of their mean. A missed chain leaves a barrier too high, and a missed site too low. Searched twice as hard from another seed, 11 barriers under 2.8 eV moved by a mean of 7% (37% at worst). Higher ones are usually too high: 11 moved by a mean of 12% (39% at worst), mostly downwards. The RPA, at r²SCAN's structures, differed from 113 full shells' barriers by a mean of 4%, and VASP's r²SCAN from 14 barriers by 1%. In cells four times as large, 9 barriers at charge +1 moved by a mean of 1.4%, and 3 other saddles weren't found again. Real films have rarer and deeper traps, and other defects, than a few small cells do.", "film_alone": {"atoms_in_a_cell": {"In": 42, "O": 63}, "density_g_per_cm3": 7.13, "r²SCAN_permittivity_at_Γ_as_a_median_of_three_cells": {"static": 15.25, "optical": 4.4}, "gap_at_Γ_eV": {"r²SCAN": 1.14, "r²SCAN+rVV10": 1.1, "PBEsol": 0.56, "HSE06": 2.1, "DD-PBE0": 2.64}}, "definitions": "A cell's barrier is the highest top on the lowest chain of hops found that takes the guest from its lowest site to a site at least 10 Å away, and counts from the lowest site. The search, in r²SCAN, pulled the guest from the low sites in many directions, ran elastic bands between some of them, converged the saddles that mattered, and relaxed to both sides of each. The other methods were run only at the first site and r²SCAN's one or two highest tops, so they can miss their own highest. It's that atom's own barrier, with no field and no other defect. The charge is the whole cell's, and the barrier has no correction for its images. The film's strain energy is that of its atoms as they stand, with the guest taken away, over the untouched film. Its lasting change compares the last site with the first, each emptied and relaxed. Two of the film's atoms count as bonded up to 0.33 Å over their covalent radii's sum, unless both are Si, Ge, B or P and they share two or more N, O or C neighbours. A bond is listed as broken or made only if their distance also changes by over 0.5 Å, and a metal's contacts with metals, Si or Ge aren't listed.", "this_charge's_mean_energy_over_the_stablest_at_mid-gap_eV": {"r²SCAN": 0.0, "HSE06": 0.0}, "mean_barrier_eV": {"r²SCAN": 2.22, "r²SCAN+rVV10": 2.23, "PBEsol": 2.02, "HSE06": 2.24, "DD-PBE0": 2.23}, "methods_spread_percent_of_r²SCAN's": 10, "methods_agree_on_the_cells'_order": true, "rates": {"about": "log₁₀ of the rate a second of such a move, from each method's mean barrier, with an assumed prefactor of 10¹³ a second, no field, and the film and the charge unchanged. An error of 0.2 eV is 1.5 powers of ten at 400 °C.", "100 °C": {"r²SCAN": -17.0, "r²SCAN+rVV10": -17.1, "PBEsol": -14.3, "HSE06": -17.3, "DD-PBE0": -17.1, "r²SCAN's_slowest_and_fastest_cells": [-23.5, -10.5]}, "400 °C": {"r²SCAN": -3.6, "r²SCAN+rVV10": -3.7, "PBEsol": -2.1, "HSE06": -3.8, "DD-PBE0": -3.7, "r²SCAN's_slowest_and_fastest_cells": [-7.2, 0.0]}}, "by_cell": {"cell 1": {"search": "8 paths that a learned potential proposed, 320 pulls and 12 bands met 167 sites and 48 converged saddles, in 11,317 force calls, of which the last 4,221 gained little or nothing.", "barrier_eV": {"r²SCAN": 1.74, "r²SCAN+rVV10": 1.76, "PBEsol": 1.63, "HSE06": 1.7, "DD-PBE0": 1.7}, "r²SCAN": {"lowest_site": {"film's_bonds_changed": {"broken": {"In–O": 3}, "made": {"In–O": 2}}, "neighbours_Å": "O 1.85, O 1.88, O 1.90, O 1.94, In 2.67", "guest's_Bader_charge_e": 1.67, "cell's_moment_μB": 5.0, "guest's_Hirshfeld_moment_μB": 3.91, "film's_strain_energy_eV": 4.47}, "highest_top": {"distance_from_the_lowest_site_Å": 9.8, "film's_bonds_changed_since_then": {"broken": {"In–O": 5}, "made": {"In–O": 4}}, "guest's_Bader_charge_e": 1.67, "cell's_moment_μB": 5.0, "guest's_Hirshfeld_moment_μB": 3.94, "highest_filled_level": {"over_the_film's_valence_edge_eV": -0.59, "share_on_the_guest": 0.2}, "film's_strain_energy_eV": 5.35}, "hops": [{"neighbours_at_the_top_Å": "O 1.81, O 1.81, O 1.89, O 2.29, O 2.31, In 2.60", "neighbours_there_Å": "O 1.79, O 1.83, O 1.88, O 1.92, In 2.94", "guest_moves_Å": 3.1, "film's_largest_move_Å": 1.5, "lesser_sites_passed": 2}, {"neighbours_at_the_top_Å": "O 1.83, O 1.97, O 1.97, O 2.00, O 2.30, O 2.57", "guest_moves_Å": 2.6, "film's_largest_move_Å": 1.5, "lesser_sites_passed": 1}, {"neighbours_at_the_top_Å": "O 1.83, O 1.90, O 1.92, O 2.00, O 2.35", "neighbours_there_Å": "O 1.90, O 1.95, O 1.98, O 2.01, O 2.10", "guest_moves_Å": 3.8, "film's_largest_move_Å": 1.7, "lesser_sites_passed": 14}, {"guest_moves_Å": 2.1, "film's_largest_move_Å": 1.8, "lesser_sites_passed": 1}, {"neighbours_there_Å": "O 1.90, O 1.91, O 1.97, O 2.02, O 2.07", "guest_moves_Å": 3.1, "film's_largest_move_Å": 2.3, "lesser_sites_passed": 3}, {"neighbours_there_Å": "O 1.87, O 1.88, O 1.88, O 2.02, In 2.63", "guest_moves_Å": 4.5, "film's_largest_move_Å": 2.3, "lesser_sites_passed": 3}], "film's_bonds_changed_at_the_end": {"broken": {"In–O": 4}, "made": {"In–O": 3}}, "lasting_change_in_the_film_eV": 0.0}}, "cell 2": {"search": "5 paths that a learned potential proposed, 314 pulls and 17 bands met 186 sites and 25 converged saddles, in 12,739 force calls, of which the last 3,729 gained little or nothing.", "barrier_eV": {"r²SCAN": 2.7, "r²SCAN+rVV10": 2.69, "PBEsol": 2.42, "HSE06": 2.77, "DD-PBE0": 2.77}, "r²SCAN": {"lowest_site": {"film's_bonds_changed": {"broken": {"In–O": 4}, "made": {"In–O": 1}}, "neighbours_Å": "O 1.88, O 1.88, O 1.90, O 1.91", "cell's_moment_μB": 5.0, "guest's_Hirshfeld_moment_μB": 4.0, "highest_filled_level": {"share_on_the_guest": 0.26}, "film's_strain_energy_eV": 4.27}, "highest_top": {"distance_from_the_lowest_site_Å": 5.8, "film's_bonds_changed_since_then": {"broken": {"In–O": 5}, "made": {"In–O": 6}}, "neighbours_Å": "O 1.83, O 1.85, O 1.92, O 1.99, O 2.40", "guest's_Bader_charge_e": 1.69, "cell's_moment_μB": 5.0, "guest's_Hirshfeld_moment_μB": 3.93, "highest_filled_level": {"over_the_film's_valence_edge_eV": -0.42, "share_on_the_guest": 0.29}, "film's_strain_energy_eV": 5.58}, "hops": [{"neighbours_at_the_top_Å": "O 1.83, O 1.85, O 2.08, O 2.08, O 2.20", "guest_moves_Å": 1.8, "film's_largest_move_Å": 1.8, "lesser_sites_passed": 3}, {"guest_moves_Å": 1.1, "film's_largest_move_Å": 2.2, "lesser_sites_passed": 1}, {"top_is": "the highest point of a pull or a band, as no saddle converged", "neighbours_at_the_top_Å": "O 1.80, O 1.82, O 1.91, O 2.36, O 2.54", "neighbours_there_Å": "O 1.85, O 1.88, O 1.90, O 1.93", "guest_moves_Å": 3.4, "film's_largest_move_Å": 1.0, "lesser_sites_passed": 2}, {"neighbours_at_the_top_Å": "O 1.83, O 1.85, O 1.92, O 1.99, O 2.40", "neighbours_there_Å": "O 1.92, O 1.93, O 1.96, O 2.02, O 2.17", "guest_moves_Å": 5.2, "film's_largest_move_Å": 3.0, "lesser_sites_passed": 7}, {"guest_moves_Å": 1.6, "film's_largest_move_Å": 2.5, "lesser_sites_passed": 3}, {"guest_moves_Å": 1.7, "film's_largest_move_Å": 0.7}], "film's_bonds_changed_at_the_end": {"broken": {"In–O": 6}, "made": {"In–O": 9}}, "lasting_change_in_the_film_eV": 0.0}}}, "doubts": ["Some of these results are doubtful; see the notes after them."], "notes_on_the_results": {"doubts": ["In cell 2 the guest leaves the film damaged, so a lower way probably exists, which may be a collective one."]}, "run_times": ["further relaxations at one charge, in r²SCAN at the searches' cutoff, in our DFT code, 2 runs (106 atoms): 132 to 163 s each on one H100.", "a stretch of the search for hops, in r²SCAN at the searches' cutoff, in our DFT code, 5 runs (106 atoms): 662 to 1,256 s each on one H100.", "searches for saddles and their ends with a learned potential, and not DFT, 4 runs (106 atoms): 381 to 769 s each on one shared H100.", "saddles from proposed paths, in r²SCAN at the searches' cutoff, in our DFT code, 2 runs (106 atoms): 219 to 272 s each on one H100.", "bands that could complete a lower chain, in r²SCAN at the searches' cutoff, in our DFT code, 2 runs (106 atoms): 41 to 58 s each on one H100.", "single points in r²SCAN, with the search for lower states, in our DFT code, 7 runs (105 to 106 atoms): 63 to 1,787 s each on 8 vCPUs (AMD EPYC 9755).", "single points in r²SCAN, then r²SCAN+rVV10, then PBEsol, with the search for lower states, in our DFT code, 6 runs (106 atoms): 296 to 398 s each on 8 vCPUs (AMD EPYC 9755).", "single points in HSE06, then DD-PBE0, with the search for lower states, in our DFT code, 6 runs (106 atoms): 27 to 52 s each on one H100.", "relaxations of the film with the guest taken out, in r²SCAN at the searches' cutoff, in our DFT code, 2 runs (105 atoms): 389 to 430 s each on 4 vCPUs (AMD EPYC 9755)."]}